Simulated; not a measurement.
{"formula": "K2YF6", "space_group": "P-62m", "property": "band gap", "method": {"name": "HSE06, without phonons or spin–orbit coupling", "program": "dft", "known_error": "In our tests HSE06 and r²SCAN disagreed on which magnets are half-metals, as on Co₂MnSi and Co₂FeSi, and we have no test of one spin's gap against measurement."}, "notes": ["HSE06 exaggerates a metal's splitting of the spins, and can make a half-metal of one that really has no such gap, or no moments.", "The calculation keeps the crystal's symmetry, so it could miss a gap that needs orbitals or charges to order, or atoms to pair.", "The remaining notes are on the crystal's structure and ground state.", "r²SCAN can give a metal moments that are too large, or that the real one lacks, and can choose the wrong order."], "caution": "The crystal's structure or ground state is in some doubt; see the notes after the results.", "values": {"band_gap_eV": 0.0, "gap_of_one_spin_eV": 10.04, "sizes_of_the_largest_moments_within_atomic_spheres_μB": {"F": 0.21}}, "structure": {"cell": {"a": 6.582, "c": 3.572}, "sites": [["K", "2c", "1/3", "2/3", 0], ["Y", "1b", 0, 0, 0.5], ["F", "3f", 0.2276, 0, 0], ["F", "3g", 0.656, 0, 0.5]], "relaxed_in": "r²SCAN", "starting_structure": "a calculated one from the Alexandria database"}, "ground_state": {"method": "r²SCAN", "program": "dft", "energy_above_hull_meV_per_atom": 53, "band_gap_eV": 0.0, "magnetic_order": "ferromagnetic", "kind_of_order_is_decided_in_this_method": false}, "notes_on_the_results": {"notes": ["It is a half-metal in HSE06: the majority spin has a gap of 10.04 eV, with the Fermi level about 1.2 eV above the gap's lower edge.", "In r²SCAN it is a half-metal too.", "The remaining notes are on the crystal's structure and ground state.", "Learned potentials relaxed some other structures of this formula and put them higher, and DFT didn't calculate them, so one may still be lower.", "The magnetic order is undecided, since the lowest states are too close to rank with confidence.", "The crystal's carriers and moments are those of holes in its anions' p bands. A functional without exact exchange spreads such holes too far, and so can a hybrid on the same symmetric structure. A real crystal would probably trap them, on single anions or in bonds between two, and not be a magnetic metal."]}, "run_times": {"this_property": ["HSE06 single point with band energies (9 atoms, 128 k-points, bands at 7 k-points, spin-polarised): 92 s on 16 vCPUs (Intel Xeon)."]}}